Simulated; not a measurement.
{"formula": "ScRh2Ge", "space_group": "I4/mmm", "property": "plasma frequency and Fermi velocity", "method": {"name": "r²SCAN", "program": "The DFT code and BoltzTraP2 26.3.1", "known_error": "In our tests on 28 metals, its plasma frequencies missed the measured ones by 13% in the median and were mostly too high, most of all in the magnets Fe and FeSn, at 1.7 and 2.6 times the measured."}, "notes": ["BoltzTraP2 interpolated the bands from 301 irreducible k-points. The sums over the Fermi surface are at 300 K, without spin–orbit coupling. The plasma frequency is Drude's, unscreened. All electrons are taken to have one mean free path λ, which isn't calculated. Correlations that make electrons heavier are left out."], "caution": "Some of these results are doubtful; see the notes after them.", "values": {"plasma_frequency_eV": 4.97, "rms_fermi_velocity_1e5_m_per_s": 7.48, "resistivity_times_mean_free_path_1e-16_ohm_m2": 15.2, "lowest_plasma_frequency_eV": 2.26, "highest_plasma_frequency_eV": 8.0, "resistivity_times_mean_free_path_along_best_axis_1e-16_ohm_m2": 5.99, "resistivity_times_mean_free_path_along_worst_axis_1e-16_ohm_m2": 66.6}, "structure": {"cell": {"a": 4.169, "c": 6.845}, "sites": [["Sc", "2a", 0, 0, 0], ["Rh", "4d", 0, 0.5, 0.25], ["Ge", "2b", 0, 0, 0.5]], "relaxed_in": "r²SCAN", "starting_structure": "a calculated one from the Alexandria database"}, "ground_state": {"method": "r²SCAN", "program": "dft", "energy_above_hull_meV_per_atom": 19, "magnetic_order": "none"}, "notes_on_the_results": {"notes": ["The plasma frequency is 2.26 eV in the ab plane and 8.00 along c, with a root mean square of 4.97. On their own k-mesh, these sums have 0.25 states per eV and atom at the Fermi level.", "The resistivity times λ is 66.6 × 10⁻¹⁶ Ω m² in the ab plane and 5.99 along c, with a harmonic mean of 15.2.", "Its free electrons move almost only along one direction. Such a metal often opens a gap by a Peierls distortion, which needs a larger cell or less symmetry than the relaxation allows.", "The remaining notes are on the crystal's structure and ground state.", "Learned potentials relaxed some other structures of this formula and put them higher, and DFT didn't calculate them, so one may still be lower."]}, "run_times": {"this_property": ["r²SCAN single point with band energies, 3 runs (4 atoms, 800 k-points): from 13 s (bands at 301 k-points) to 14 s (bands at 320 k-points) on 4 vCPUs (AMD EPYC), summing to 41 s.", "BoltzTraP2, band interpolation and Boltzmann transport, 2 runs (4 atoms, 4 bands): 8 s (126 irreducible k-points) and 8 s (301 irreducible k-points) on 4 vCPUs (AMD EPYC).", "Together these used 3.8 vCPU-minutes."]}}